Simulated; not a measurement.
{"formula": "Nb2C", "space_group": "P-3m1", "property": "electron–phonon coupling and superconductivity", "method": {"name": "Harmonic phonons and their coupling to the electrons by linear response in r²SCAN, without spin–orbit coupling, and then the isotropic Eliashberg equations, with an assumed μ* of 0.13, the conventional value (arXiv:cond-mat/9604124), which we take at the phonons' root mean square energy", "program": "dft", "known_error": "In our tests on 39 superconductors it gave 0.3 to 5.5 times the measured transition temperature, and typically 1.3 times, on 20 its λ was typically 1.5 times the value inferred from experiment, and a few metals that hardly superconduct, or don't, got transitions of up to 12 K."}, "notes": ["The mesh of phonons stands for a supercell 12 Å wide. The electrons' smearing of 0.4 eV, with which the phonons were calculated, can hide a weak charge-density wave. For the sums over the Fermi surface, the phonons and their coupling were interpolated onto a much denser mesh.", "With an eighth of the points on the mesh for the Fermi surface, λ comes out within 1%. The full mesh's density of states is within 3% of the converged one. The phonons' own mesh wasn't refined. At q = (0, 0, 0.5) and q = (0.5, 0, 0.5) in the reciprocal axes of the cell that is given, where a distortion would double the primitive cell, the phonons are merely interpolated, so an instability there could be missed.", "A transition temperature of zero means that none was found down to 0.1 K.", "The remaining notes are on the crystal's structure and ground state.", "A real form can lie above another if it is made at high pressure or temperature. DFT can also misrank two forms, as r²SCAN puts rutile above anatase, and hcp Co above bcc."], "caution": "Some of these results are doubtful; see the notes after them.", "structure": {"cell": {"a": 3.133, "c": 4.983}, "sites": [["Nb", "2d", "1/3", "2/3", 0.2504], ["C", "1a", 0, 0, 0]], "relaxed_in": "r²SCAN", "starting_structure": "a calculated one from the Materials Project"}, "values": {"electron_phonon_coupling_lambda": 0.21, "lambda_by_the_element_that_moves": {"Nb": 0.18, "C": 0.03}, "three_lowest_branches_share_of_lambda_percent": 52, "most_strongly_coupled_share_of_the_zone_that_gives_half_of_lambda_percent": 19, "superconducting_temperature_K": 0.0, "superconducting_temperature_at_other_mu_star_K": {"0.10": 0, "0.16": 0}, "superconducting_temperature_anisotropic_K": 0.0, "sommerfeld_coefficient_with_phonon_enhancement_mJ_per_K2_per_mol_of_formula_units": 2.1, "states_of_both_spins_at_fermi_level_per_eV_per_atom": 0.24, "plasma_energy_eV": 3.1, "root_mean_square_fermi_speed_1e6_m_per_s": 0.47, "coupling_weighted_logarithmic_mean_phonon_energy_meV": 22, "coupling_weighted_root_mean_square_phonon_energy_meV": 34, "lambda_times_mean_square_phonon_energy_meV2": 240, "phonon_energy_below_which_half_of_lambda_lies_meV": 22, "highest_phonon_energy_meV": 80}, "measured": ["Measured on NbC0.5 (alloy, orthorhombic): Sommerfeld coefficient 0.559 mJ/(K²·mol of atoms).", "Measured on Nb2C (orthorhombic): Sommerfeld coefficient 0.28 mJ/(K²·mol of atoms) (low-temperature specific heat)."], "ground_state": {"method": "r²SCAN", "program": "dft", "energy_above_hull_meV_per_atom": 11, "magnetic_order": "none"}, "notes_on_the_results": {"notes": ["The density of states is averaged over much less than 0.1 eV, and a mean over that range differs from it.", "The remaining notes are on the crystal's structure and ground state.", "The crystal lies 11 meV per atom above another structure of this formula, one from the Materials Project in space group Pnma."]}, "run_times": {"this_property": ["r²SCAN single point (3 atoms, 243 k-points): 4 s on 4 vCPUs (AMD EPYC).", "r²SCAN relaxation (3 atoms, 1,125 k-points, 3 steps): 7 s on 4 vCPUs (AMD EPYC).", "r²SCAN relaxation (3 atoms, 6,048 k-points, 3 steps): 7 s on 16 vCPUs (AMD EPYC).", "r²SCAN DFPT electron–phonon coupling with its ground state, Boltzmann resistivity and Eliashberg equations (3 atoms, 972 k-points, 36-point q-mesh, 18,432-point fine k- and q-mesh): 48 min on 16 vCPUs (AMD EPYC).", "Together these used 13 vCPU-hours."]}}